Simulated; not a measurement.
{"formula": "Zn2SnGeN4", "space_group": "Pmn2_1", "property": "Seebeck coefficient against doping and temperature", "of": {"carriers": "electrons"}, "method": {"name": "Boltzmann equation at a constant relaxation time, on r²SCAN's bands with spin–orbit coupling", "program": "The DFT code and BoltzTraP2 26.3.1"}, "notes": ["BoltzTraP2 interpolated the bands from 150 k-points that symmetry leaves distinct, and misses further points near the edges by about 2 meV.", "Each mass is that of one parabolic band with as many electrons and the same conductivity or Seebeck coefficient.", "The values without an axis are for grains of all orientations side by side.", "While one sign of carrier conducts, the coefficient depends on how the relaxation time changes with energy, and not on its length. The second set of values has scattering in proportion to the density of states, which in doped crystals missed measurements by more, nearly always falling short, and sometimes had the wrong sign.", "The highest power factor is sought among the dopings of 10¹⁷ to 10²¹ per cm³ that give the coefficient the carriers' own sign, and leave the Fermi level within 0.5 eV of the gap.", "Doping only moves the Fermi level in the static crystal's bands, which is crude at 10²¹ per cm³. Phonon drag and polarons are left out, and whether the crystal can be so doped or so heated isn't calculated."], "caution": "Some of these results are doubtful; see the notes after them.", "values": {"net_doping_per_cm3": [1e+18, 1e+19, 1e+20, 1e+21], "seebeck_coefficient_microvolt_per_K": {"300 K": [-242, -88, -25, null], "600 K": [-334, -155, -50, null], "900 K": [-390, -204, -74, null]}, "seebeck_coefficient_with_scattering_by_density_of_states_microvolt_per_K": {"300 K": [-191, -51, -6, null], "600 K": [-275, -103, -15, null], "900 K": [-328, -144, -25, null]}, "seebeck_coefficient_by_axis_microvolt_per_K": {"a": {"300 K": [-242, -88, -25, null], "600 K": [-334, -155, -50, null], "900 K": [-390, -205, -75, null]}, "b": {"300 K": [-242, -88, -25, null], "600 K": [-334, -155, -49, null], "900 K": [-390, -204, -73, null]}, "c": {"300 K": [-242, -88, -25, null], "600 K": [-334, -155, -50, null], "900 K": [-391, -204, -74, null]}}, "conductivity_over_relaxation_time_1e18_per_ohm_m_s": {"300 K": [0.19, 1.7, 12, null], "600 K": [0.18, 1.6, 12, null], "900 K": [0.16, 1.5, 12, null]}, "conductivity_over_relaxation_time_by_axis_1e18_per_ohm_m_s": {"a": {"300 K": [0.2, 1.8, 13, null], "600 K": [0.19, 1.7, 13, null], "900 K": [0.17, 1.6, 12, null]}, "b": {"300 K": [0.17, 1.6, 11, null], "600 K": [0.16, 1.5, 11, null], "900 K": [0.15, 1.4, 11, null]}, "c": {"300 K": [0.2, 1.8, 12, null], "600 K": [0.18, 1.7, 12, null], "900 K": [0.17, 1.6, 12, null]}}, "undoped_seebeck_coefficient_microvolt_per_K": {"600 K": -670, "900 K": -454}, "undoped_seebeck_coefficient_with_scattering_by_density_of_states_microvolt_per_K": {"600 K": -852, "900 K": -558}, "undoped_seebeck_coefficient_by_axis_microvolt_per_K": {"a": {"600 K": -475, "900 K": -337}, "b": {"600 K": -794, "900 K": -525}, "c": {"600 K": -799, "900 K": -529}}, "undoped_conductivity_over_relaxation_time_1e18_per_ohm_m_s": {"600 K": 0.00022, "900 K": 0.012}, "undoped_conductivity_over_relaxation_time_by_axis_1e18_per_ohm_m_s": {"a": {"600 K": 0.00026, "900 K": 0.013}, "b": {"600 K": 0.00019, "900 K": 0.01}, "c": {"600 K": 0.00021, "900 K": 0.011}}, "undoped_carriers_of_each_sign_per_cm3": {"600 K": 1100000000000000.0, "900 K": 6.4e+16}, "fermi_level_above_the_conduction_band_bottom_eV": {"300 K": [0.0, 0.11, 0.43, null], "600 K": [-0.07, 0.09, 0.42, null], "900 K": [-0.16, 0.05, 0.41, null]}, "conductivity_mass_in_electron_masses": {"300 K": [0.15, 0.16, 0.23, null], "600 K": [0.16, 0.17, 0.24, null], "900 K": [0.18, 0.18, 0.24, null]}, "seebeck_mass_in_electron_masses": {"300 K": [0.14, 0.14, 0.18, null], "600 K": [0.14, 0.15, 0.18, null], "900 K": [0.15, 0.15, 0.18, null]}, "highest_power_factor_over_relaxation_time_1e10_W_per_m_K2_s": {"300 K": 1.4, "600 K": 4.0, "900 K": 7.2}, "doping_at_that_power_factor_per_cm3": {"300 K": 4e+18, "600 K": 1e+19, "900 K": 3e+19}, "seebeck_coefficient_at_that_power_factor_microvolt_per_K": {"300 K": -133, "600 K": -133, "900 K": -132}, "gap_of_these_bands_eV": 1.03}, "structure": {"cell": {"a": 6.487, "b": 5.702, "c": 5.335}, "sites": [["Zn", "4b", 0.2492, 0.166, 0], ["Sn", "2a", 0, 0.3411, 0.5004], ["Ge", "2a", 0, 0.672, 0.0017], ["N", "2a", 0, 0.3608, 0.8885], ["N", "2a", 0, 0.6741, 0.3506], ["N", "4b", 0.2339, 0.8284, 0.8833]], "relaxed_in": "r²SCAN", "starting_structure": "a calculated one from the Alexandria database"}, "ground_state": {"method": "r²SCAN", "program": "dft", "energy_above_hull_meV_per_atom": 11, "magnetic_order": "none"}, "notes_on_the_results": {"notes": ["The bands have a gap of 1.03 eV, against a gap of 1.03 eV without spin–orbit coupling.", "Within 0.3 eV of their bottom, the conduction bands have minima at Γ (one valley).", "The undoped values hang on the gap, and the coefficient above all on the assumption that electrons and holes have the same relaxation time. At 600 and 900 K they hold only for a perfect crystal, since a real one's defects can outnumber so few carriers. At 600 K the coefficient can be tens of μV/K off, since the sums count no state over 18 kT from the Fermi level. At 300 K the gap is too wide for the sums to give them.", "A null Seebeck coefficient at one doping is where the Fermi level would lie over 0.5 eV beyond the gap, which wasn't calculated.", "The remaining notes are on the crystal's structure and ground state.", "At its size, the gap in r²SCAN is typically 20 to 40% too narrow, by our tests, and can be under half the real one."], "on_the_method": {"known_error": "In our only tests with gaps over 1 eV in r²SCAN, on three oxides and TiCoSb, whose gaps reach 2.2 eV, it fell short of all 14 measured coefficients, typically by a third."}}, "run_times": {"this_property": ["r²SCAN+SOC single point with band energies, 4 runs (16 atoms, 48 k-points): from 25 s (bands at 21 k-points) to 64 s (bands at 72 k-points) on 16 vCPUs (AMD EPYC), summing to 2.5 min.", "BoltzTraP2, band interpolation and Boltzmann transport (16 atoms, 14 bands, 150 irreducible k-points): 10 s on 4 vCPUs (AMD EPYC).", "BoltzTraP2, band interpolation and search for valleys (16 atoms, 14 bands, 150 irreducible k-points): 11 s on 4 vCPUs (AMD EPYC).", "Together these used 42 vCPU-minutes."]}}